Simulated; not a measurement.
{"formula": "Hf3Ti2Sb3", "space_group": "P6_3/mcm", "property": "Mössbauer parameters", "of": {"nucleus": "121Sb"}, "method": {"name": "r²SCAN", "program": "dft", "known_error": "In our tests its isomer shifts missed 16 measured ones by 0.5 mm/s on average, and its quadrupole couplings missed 83 measured ones of various elements, three of them Sb's, by 10% in the median."}, "notes": ["The parameters are for atoms at rest. Velocities are for the γ ray of 37.13 keV. The coupling is eQVzz, for the ground level's tabulated quadrupole moment Q of −543 mb (Stone, IAEA, INDC(NDS)-0833, 2021).", "The isomer shift is against InSb, from the density at the nucleus by a straight line that is fitted to the measured shifts of 16 sites. In our tests that line put InSb itself at +0.47 mm/s, and not at zero. How well it ranks similar crystals hasn't been tested.", "Spin–orbit coupling is left out, which can move the gradients at and beside Hf and Sb. In our tests it moved some heavy elements' by next to nothing, and Bi's in Bi₂Se₃ by over half.", "Where the asymmetry is near 1, the signs and Vzz's axis say little."], "values": {"sites": {"Sb": {"isomer_shift_mm_per_s": 2.26, "quadrupole_coupling_mm_per_s": -4.93, "Vzz_1e21_V_per_m2": 11.3, "asymmetry": 0.83, "Vzz_axis": "along c"}}}, "structure": {"cell": {"a": 8.219, "c": 5.516}, "sites": [["Hf", "6g", 0.238, 0, 0.25], ["Ti", "4d", "1/3", "2/3", 0], ["Sb", "6g", 0.6016, 0, 0.25]], "relaxed_in": "r²SCAN", "starting_structure": "a calculated one from the Alexandria database"}, "ground_state": {"method": "r²SCAN", "program": "dft", "energy_above_hull_meV_per_atom": 29, "magnetic_order": "none"}, "notes_on_the_results": {"notes": ["By Löwdin's projections, Sb's valence shell holds 1.45 s and 3.69 p electrons, of which the p orbital along the axis of Vzz holds 1.17 electrons, and the two across it 1.26 each on average. These counts move charge from anions to cations, so they compare only between sites with like neighbours, and to about 0.03 electron. In our tests an imbalance of under 0.2 electron followed the gradient poorly. In a few test crystals an s electron was worth about −19 mm/s of shift, and a p electron +1."]}, "run_times": {"this_property": ["r²SCAN single point with electric field gradients (16 atoms, 768 k-points): 21 s on 16 vCPUs (AMD EPYC).", "r²SCAN single point with electric field gradients (16 atoms, 324 k-points): 27 s on 4 vCPUs (AMD EPYC).", "r²SCAN single point (16 atoms, 324 k-points): 44 s on 4 vCPUs (AMD EPYC).", "Together these used 10 vCPU-minutes."]}}